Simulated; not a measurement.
{"formula": "Cs2UBr2F4", "space_group": "Immm", "property": "magnetic ground state among collinear orders", "method": {"name": "r²SCAN+U (U = 1 eV on uranium)", "program": "dft", "known_error": "On oxides and halides of Ce and uranium we have tested it on only two measured magnets, which are too few to give its error."}, "notes": ["The moments are spins alone, and a site's is that within a sphere whose radius is about 0.4 of its atom's shortest bond.", "The values with spin–orbit coupling rest on a further run, with no atom moved and the spins started along c. All the others leave it out. A small change in an actinide's spin doesn't show that the coupling matters little.", "The moments on uranium are the spins alone, without the orbital moment, which opposes the spin and is usually as large or larger. The real moments on uranium, and their order, may be quite different, or they may vanish.", "In our tests on UO₂, CeO₂ and CeF₃, the gap in r²SCAN+U was about 1 to 3 eV too narrow (against the measured gaps in Chen and Kaltsoyannis, J. Phys. Chem. C 126, 11426, 2022; Lukens et al., Chemical Science, 2023; and Itoh et al., Journal of Luminescence, 2009).", "With spin–orbit coupling a gap in r²SCAN+U is usually too narrow, so it needn't be nearer the real one than the gap without."], "caution": "Some of these results are doubtful; see the notes after them.", "structure": {"cell": {"a": 7.333, "b": 7.434, "c": 9.87}, "sites": [["Cs", "4i", 0, 0, 0.2311], ["U", "2b", 0, 0.5, 0.5], ["Br", "4j", 0.5, 0, 0.2917], ["F", "8n", 0.2883, 0.1968, 0]], "relaxed_in": "r²SCAN+U (U = 1 eV on uranium)", "starting_structure": "a calculated one from the Alexandria database"}, "values": {"magnetic_order": "ferromagnetic", "kind_of_order_is_decided_in_this_method": false, "net_moment_μB_per_formula_unit": 2.0, "magnetisation_T": 0.087, "site_moments_μB": {"U": 1.62}, "with_spin_orbit": {"sizes_of_spin_moments_μB": {"U": 1.51}, "net_spin_moment_μB_per_formula_unit": 1.88}, "without_it_on_the_same_k_points": {"sizes_of_spin_moments_μB": {"U": 1.62}, "net_spin_moment_μB_per_formula_unit": 2.0}}, "ground_state": {"method": "r²SCAN+U", "program": "dft", "energy_above_hull_meV_per_atom": 127}, "notes_on_the_results": {"notes": ["The crystal's relaxation began in space group I4/mmm with 9 atoms in the primitive cell, and didn't keep that symmetry.", "The magnetic order is undecided, since the lowest states are too close to rank with confidence. One of them has opposed spins and no net moment, and the values are for another. The spins lie 7.2 Å or more apart and hardly couple, so they would be paramagnetic at all but the lowest temperatures.", "This is the lowest state found from six collinear starts. With the full k-points, and relaxed only where that promised a gain, the best other state, in which the share of U–U pairs that are opposed is all at 7.18 Å, none at 7.33 Å and none at 7.43 Å, lies within 0.1 meV per U of it.", "The electrons with a U may settle in several states, and this is the lowest that a search found in this cell. The orbitals with a U have less symmetry than the starting structure, and the atoms were free to follow. An order of f orbitals can distort a crystal far more here than it really does. A run that starts from free atoms' orbitals, with high parallel spins, ends instead in a metal. That lies 85 meV per atom above the lowest state that a search of the orbitals finds, with both on a starting guess that a learned potential had relaxed and DFT hadn't."]}}